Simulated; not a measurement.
{"formula": "MgZr3Al", "space_group": "Cmcm", "property": "optical response and colour of a metal", "method": {"name": "r²SCAN", "program": "dft", "known_error": "In our tests on 21 metals, its reflectance near 633 nm missed the measured one by 4 percentage points in the median, but by 19 to 28 in copper, TiN and AuAl₂, and in an earlier test by 38 in VN."}, "notes": ["The spectrum is that of independent particles, without local fields or spin–orbit coupling. The free electrons' damping isn't calculated, but taken as 0.1 eV. The transitions between bands are smeared by 0.1 eV, and their lifetimes, which would smooth peaks and dips, are left out.", "A reflectance is a flat surface's at normal incidence, and the colour is that of its mirror reflection in daylight. They and ε are means over polarisations. The film is free-standing and has that mean ε, and the sunlight is AM1.5G. The sphere is far smaller than the wavelength, and a value for a range is a mean over photon energy.", "The lowest plasmon is taken as the first energy at which ε₁ rises through zero with an ε₂ under 2, or under 5 if that zero is sharp. The strongest peak of energy loss can lie far higher. Over 8 eV ε₁ often grazes zero, so the plasmon can be many eV wide, and another zero could have counted. Its energy hasn't been tested against measurement."], "structure": {"cell": {"a": 4.951, "b": 14.543, "c": 5.965}, "sites": [["Mg", "4c", 0, 0.0017, 0.25], ["Zr", "4c", 0, 0.7927, 0.25], ["Zr", "8f", 0, 0.3866, 0.0062], ["Al", "4c", 0, 0.1959, 0.25]], "relaxed_in": "r²SCAN", "starting_structure": "a calculated one from the Alexandria database"}, "values": {"unscreened_plasma_energy_of_free_electrons_eV": 2.25, "least_unscreened_plasma_energy_over_polarisations_eV": 1.62, "polarisation_of_plasmon_and_onset": "along a", "lowest_plasmon_eV": 14.58, "interband_onset_eV": null, "reflectance_percent": {"450 nm": 53, "550 nm": 58, "633 nm": 57, "650 nm": 57}, "permittivity_at_633_nm": {"ε1": 0.28, "ε2": 25}, "interband_ε2": {"0.5 eV": 56, "0.75 eV": 43, "1 eV": 43, "1.25 eV": 37, "1.5 eV": 30, "2 eV": 25, "3 eV": 15, "5 eV": 6.9}, "colour_CIELAB": {"L*": 80, "a*": -1, "b*": 4, "C*": 4}, "sunlight_absorbed_by_an_opaque_piece_percent": 42, "daylight_through_a_10_nm_film_percent": 20, "width_of_hyperbolic_range_eV": 0.0, "absorption_of_a_small_sphere_in_water_um2_per_um3": {"400 to 700 nm": 14, "700 to 1350 nm": 4.2}, "mean_interband_ε2_from_800_to_2500_nm": 40}, "ground_state": {"method": "r²SCAN", "program": "dft", "energy_above_hull_meV_per_atom": 86, "magnetic_order": "none"}, "notes_on_the_results": {"notes": ["The free electrons' plasma energy is 2.25 eV (2.7 along a, 1.6 along b and 2.3 along c). The plasmon is given for light polarised along a, where the crystal conducts best. That polarisation's ε₁ first rises through zero at 0.62 eV, but with an ε₂ of 46 that is too damped to count as a plasmon. The lowest zero that is sharp, or has little loss, is the plasmon at 14.58 eV.", "For light polarised along a, the ε₂ of the transitions between bands is already over 1 at 0.3 eV, the lowest energy that is looked at, so no onset is given. A clear window, in which it stays under 1 just above the plasmon, is looked for only where the plasmon lies under 5 eV.", "At 633 nm, by axis, ε is 1.7 + 22i along a, 3.5 + 30i along b and −4.3 + 24i along c. Depending on the polarisation, it reflects 54% along a, 58% along b and 60% along c, a contrast of 7 points by the unrounded values.", "The absorption of a small sphere of it in water has no strong, clear peak between 0.5 and 5 eV, but rises to 75 μm² per μm³ by 5 eV. The sphere's plasmon needs ε₁ near −3.5 and a small ε₂.", "From 1.10 eV to 2.15 eV, ε₁ is negative for one polarisation and positive for another, and that is the widest of several such stretches. But to count as hyperbolic it has to be larger in size than ε₂ in both, and no such range is 0.05 eV wide. Within that stretch it comes nearest at 1.43 eV, where ε is 4.4 + 27i along a, 8.6 + 33i along b and −10 + 38i along c."]}, "run_times": {"this_property": ["r²SCAN single point with independent-particle optics (10 atoms, 270 k-points, 135-point k-mesh for the optics, 142 bands, k·p interpolation between the k-points): 1.8 min on 4 vCPUs (Intel Xeon)."]}}